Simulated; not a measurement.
{"formula": "ScRh2Si2", "space_group": "I4/mmm", "property": "electric field gradients and quadrupole couplings", "method": {"name": "r²SCAN", "program": "dft", "known_error": "In our tests on 74 crystals, 83 quadrupole couplings of various elements lay typically 10% from the measured ones, and within 25% four times in five, though small ones can be far off."}, "notes": ["The gradients are for atoms at rest. Vzz is the tensor's principal value of largest size. A coupling is the size of eQVzz/h, for the isotope's tabulated quadrupole moment Q (Stone, IAEA, INDC(NDS)-0833, 2021)."], "caution": "Some of these results are doubtful; see the notes after them.", "structure": {"cell": {"a": 3.968, "c": 9.773}, "sites": [["Sc", "2a", 0, 0, 0], ["Rh", "4d", 0, 0.5, 0.25], ["Si", "4e", 0, 0, 0.3803]], "relaxed_in": "r²SCAN", "starting_structure": "a calculated one, made by putting other elements into a structure from the Materials Project or the Crystallography Open Database and relaxing it with the learned potential PET-OMat"}, "values": {"sites": {"Sc": {"Vzz_1e21_V_per_m2": -1.2, "asymmetry": 0.0, "Vzz_axis": "along c", "isotope": "45Sc", "quadrupole_coupling_size_MHz": 6.37, "highest_NQR_line_MHz": 1.36}, "Rh": {"Vzz_1e21_V_per_m2": 0.69, "asymmetry": 0.0}, "Si": {"Vzz_1e21_V_per_m2": -0.16, "asymmetry": 0.0}}}, "ground_state": {"method": "r²SCAN", "program": "dft", "energy_above_hull_meV_per_atom": 0, "magnetic_order": "none"}, "notes_on_the_results": {"notes": ["At Rh and Si, a coarser mesh of k-points may change the gradient by up to a quarter, or by 0.04 × 10²¹ V/m² where it is small."]}, "run_times": {"this_property": ["r²SCAN single point with electric field gradients, 2 runs (5 atoms): 16 s (3,087 k-points) and 20 s (5,400 k-points) on 4 vCPUs (AMD EPYC)."]}}